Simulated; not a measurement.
{"formula": "TlFeF4", "space_group": "C2/c", "property": "effective masses", "method": {"name": "r²SCAN+U without spin–orbit coupling or phonons, as the bare bands' conductivity masses, averaged over each edge's carriers at 300 K", "program": "The DFT code and BoltzTraP2 26.3.1"}, "notes": ["A carrier's mass is the harmonic mean over directions.", "The distance to the next band is the least at one k-point, among the states within 0.1 eV of the edge.", "The moments are held in their order, which a real crystal may have lost at 300 K. Another order, even of nearly the same energy, can halve or double a heavy mass.", "Values are capped at 50 mₑ. A heavier mass is only rough, and the interpolation's noise can make it far too light.", "These masses can depend strongly on the U, and with the same U two codes differed by a quarter in one of our tests. Real carriers in such a crystal may hop as small polarons, which are left out.", "Coordinates of k are in the reciprocal axes of the conventional cell.", "The remaining notes are on the crystal's structure and ground state.", "In our tests on five chlorides and bromides, the gap in r²SCAN with a U was up to 1.5 eV too narrow. We have tested no fluoride, whose gap may be several eV too narrow.", "r²SCAN+U can choose the wrong magnetic order, or give one to a crystal that really has none."], "caution": "Some of these results are doubtful; see the notes after them.", "structure": {"cell": {"a": 13.617, "b": 5.259, "c": 5.384, "beta": 110.25}, "sites": [["Tl", "4e", 0, 0.2342, 0.25], ["Fe", "4c", 0.25, 0.25, 0], ["F", "8f", 0.1081, 0.3484, 0.8985], ["F", "8f", 0.2158, 0.0514, 0.6718]], "relaxed_in": "r²SCAN+U (U = 2.5 eV on Fe)", "starting_structure": "a calculated one from the Open Quantum Materials Database"}, "values": {"electron_mass_mₑ": "over 50", "electron_masses_by_direction_mₑ": {"along c": "over 50", "along b": "over 50", "normal to the bc plane": "over 50"}, "electron_density_of_states_mass_mₑ": 29, "effective_density_of_conduction_states_at_300_K_per_cm3": 4e+21, "conduction_bottom_at": "zone-boundary point k = (0.5, 0.5, 0)", "distance_to_the_next_conduction_band_of_its_spin_eV": 0.11, "hole_mass_mₑ": 2.0, "hole_masses_by_direction_mₑ": {"at 6° from a": 1.5, "along b": 1.7, "at 6° from the normal to the ab plane": 4.0}, "hole_density_of_states_mass_mₑ": 2.2, "effective_density_of_valence_states_at_300_K_per_cm3": 8e+19, "valence_top_at": "zone-boundary point k = (0.5, 0.5, 0)", "distance_to_the_next_valence_band_of_its_spin_eV": 0.58}, "ground_state": {"method": "r²SCAN+U", "program": "dft", "energy_above_hull_meV_per_atom": 0, "magnetic_order": "antiferromagnetic"}, "notes_on_the_results": {"notes": ["Electrons, whose edge lies at the zone-boundary point k = (0.5, 0.5, 0): 80 mₑ along c, 120 along b and 2100 normal to the bc plane, with a harmonic mean of 140. Their density-of-states mass, with all bands and valleys, is 29.2 mₑ. At the edge's own wavevector, the next band of its spin lies 0.16 eV higher. Among the states within 0.1 eV of the edge, that vertical distance falls to about 0.11 eV."], "on_the_method": {"known_error": "We have no test on magnets or on bands as narrow as its electrons', whose masses depend strongly on the functional and the U, and whose real carriers often hop as small polarons."}}, "run_times": {"this_property": ["r²SCAN+U single point with band energies, 5 runs (12 atoms, 200 k-points, spin-polarised): from 16 s (bands at 263 k-points) to 51 s (bands at 320 k-points) on 16 vCPUs, summing to 2.8 min.", "BoltzTraP2, band interpolation and Boltzmann transport (12 atoms, 10 bands, 676 irreducible k-points): 13 s on 4 vCPUs (AMD EPYC).", "Together these used 45 vCPU-minutes."]}}